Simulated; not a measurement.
{"formula": "Ru2Si", "space_group": "Fd-3m", "property": "band gap", "method": {"name": "HSE06, without phonons or spin–orbit coupling", "program": "dft", "known_error": "In our tests HSE06 closed several narrow gaps, of up to 0.3 eV, and an optical one of 0.75 eV. A zero can also be false where the real crystal has a lower symmetry."}, "caution": "The crystal's structure or ground state is in some doubt; see the notes after the results.", "values": {"band_gap_eV": 0.0}, "structure": {"origin_choice": 2, "cell": {"a": 10.79}, "sites": [["Ru", "16c", 0, 0, 0], ["Ru", "48f", 0.4414, 0.125, 0.125], ["Si", "32e", 0.2202, 0.2202, 0.2202]], "relaxed_in": "r²SCAN", "starting_structure": "a calculated one from the Alexandria database"}, "ground_state": {"method": "r²SCAN", "program": "dft", "energy_above_hull_meV_per_atom": 82, "band_gap_eV": 0.0, "magnetic_order": "none"}, "notes_on_the_results": {"notes": ["The remaining notes are on the crystal's structure and ground state.", "Another structure of this formula, one from the Materials Project in space group Pnma, lies 42 meV per atom below the crystal."]}, "run_times": {"this_property": ["HSE06 single point with band energies (24 atoms, 4×4×4 k-mesh, bands at 3 k-points): 84 s on 16 vCPUs (Intel Xeon)."]}}